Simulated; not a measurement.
{"formula": "Ag6CoF12", "space_group": "P-1", "property": "relaxed structure and formation energy", "method": {"name": "r²SCAN+U (U = 2.3 eV on Co)", "program": "dft", "known_error": "On oxides and halides with a U in our tests, it missed measured formation enthalpies by 0.03 eV per atom and volumes by 1% on average. Its competing phases and elements may have used any of our builds. Put on one zero, their energies agreed within 0.13 meV per atom in nine of ten, but about one magnetic run in fifty ended in another state."}, "notes": ["A learned potential took the relaxation's first steps, and DFT finished it. No distortion of lower symmetry was looked for, except any that an order of spins or orbitals brings, so the crystal may be unstable against one.", "The hull is built from a list of measured and predicted phases of these elements, in the same method. Most of those were relaxed by a learned potential and then loosely by DFT, which in a few left the potential's cell as it was.", "The energies of the metals with a U, and of O₂, F₂ and Cl₂, each have a shift that is fitted to measured formation enthalpies.", "In our tests on fluorides of Cr and Co, the method favoured the metal's higher valence by about 0.2 eV per metal atom, which bears on the energy above the hull.", "The states at the Fermi level are averaged over about 0.1 eV.", "A label such as Ag1 counts that element's sites, in the structure's order.", "The formation energy is relative to fcc Ag, Co's fitted energy and F₂'s fitted energy.", "r²SCAN+U can choose the wrong magnetic order, or give one to a crystal that really has none.", "With a U, an order of the d orbitals can distort a crystal far more than it really does."], "caution": "Some of these results are doubtful; see the notes after them.", "values": {"formation_energy_eV_per_atom": -1.472, "energy_above_hull_meV_per_atom": 3, "band_gap_eV": 0.0, "states_at_fermi_level_per_eV_per_atom": 0.36, "unenhanced_sommerfeld_coefficient_mJ_per_K2_per_mol_of_atoms": 0.86, "density_g_per_cm3": 5.7, "volume_Å3_per_atom": 14.33, "magnetic_order": "ferrimagnetic", "kind_of_order_is_decided_in_this_method": true, "net_moment_μB_per_formula_unit": 1.0, "dimensions_of_bonding": 3, "is_polar": false, "nearest_neighbours_Å": {"Co–F": 1.87, "Ag–F": 2.13}, "neighbours": {"Ag1": "7 F (4 at 2.13 to 2.27 and 3 at 2.61 to 2.76 Å)", "Ag2": "7 F at 2.20 to 2.68 Å", "Ag3": "7 F at 2.17 to 2.65 Å", "Co": "6 F (2 at 1.87 and 4 at 1.95 Å) [CoF₆ octahedron, angles 87 to 93°]", "F1, F2 and F4": "1 Co at 1.87 to 1.95 Å and 3 Ag (1 at 2.21 to 2.30 and 2 at 2.63 to 2.76 Å)", "F3 and F6": "4 Ag at 2.13 to 2.61 Å", "F5": "4 Ag (3 at 2.17 to 2.27 and 1 at 2.61 Å)"}, "shortest_distances_of_other_pairs_Å": {"Ag–Ag": 3.63, "Ag–Co": 3.69}, "lowest_mixture_of_other_formulas": [{"formula": "Ag3CoF6", "space_group": "P2_1/c", "share_of_atoms": 0.526, "formation_energy_eV_per_atom": -1.594, "structure_is_from": "Alexandria"}, {"formula": "AgF2", "space_group": "Pbca", "share_of_atoms": 0.474, "formation_energy_eV_per_atom": -1.342, "structure_is_from": "the Materials Project"}], "energy_above_that_mixture_meV_per_atom": 3}, "structure": {"cell": {"a": 6.581, "b": 6.588, "c": 6.616, "alpha": 99.61, "beta": 100.1, "gamma": 100.07}, "sites": [["Ag", "2i", 0.1427, 0.2931, 0.5889], ["Ag", "2i", 0.2974, 0.5998, 0.1397], ["Ag", "2i", 0.4003, 0.8582, 0.7046], ["Co", "1a", 0, 0, 0], ["F", "2i", 0.0184, 0.9334, 0.7054], ["F", "2i", 0.0672, 0.2847, 0.9856], ["F", "2i", 0.1626, 0.627, 0.4223], ["F", "2i", 0.2949, 0.9809, 0.0679], ["F", "2i", 0.3686, 0.5664, 0.8195], ["F", "2i", 0.4196, 0.164, 0.6125]], "relaxed_in": "r²SCAN+U (U = 2.3 eV on Co)", "before_relaxation": {"source": "a calculated one from the Alexandria database", "space_group": "R-3", "cell": {"a": 10.034, "c": 9.84}, "sites": [["Ag", "18f", 0.0448, 0.2559, 0.6594], ["Co", "3a", 0, 0, 0], ["F", "18f", 0.0233, 0.223, 0.3917], ["F", "18f", 0.0361, 0.1795, 0.8941]]}}, "notes_on_the_results": {"notes": ["The crystal's relaxation began in space group R-3 with 19 atoms in the primitive cell, and didn't keep that symmetry.", "Through its 7 F, each Ag shares edges with 8 Ag and 1 Co, and corners with 2 Ag and 1 Co. Through its 6 F, Co shares edges with 6 Ag, and corners with 6 Ag.", "Without a learned potential's first steps, DFT ends in a similar structure, which isn't clearly lower.", "Another structure of this formula, one from Alexandria in space group R-3, is level with the crystal, and has nearly the same volume.", "Occupations of the d shells' natural orbitals, out of 1 for each spin, with U = 2.3 eV on Co: Co, majority 1.00 × 3, 0.99 × 2 and minority 1.00, 0.32, 0.22, 0.12, 0.11.", "The electrons with a U may settle in several states, and this is the lowest that a search found in this cell. The orbitals with a U have less symmetry than the starting structure, and the atoms were free to follow.", "The crystal comes out as a metal with its U, which suits insulators: a U favours moments, and an order of charges or orbitals that would open a gap can be missed."]}, "run_times": {"relaxation_and_ground_state": ["The learned potential PET-OMat, first guess at the structure, which DFT may not use (19 atoms): 12 s on 4 vCPUs (Intel Xeon).", "r²SCAN+U single point, 21 runs: from 10 s (19 atoms, 3×3×3 k-mesh, spin-polarised, light settings) to 4.0 min (19 atoms, 325 k-points, spin-polarised) on 4 vCPUs, summing to 19 min.", "r²SCAN+U single point, 45 runs (spin-polarised): from 8 s (19 atoms, 3×3×3 k-mesh, light settings) to 7.4 min (76 atoms, 128 k-points) on 16 vCPUs, summing to 50 min.", "r²SCAN+U single point, 4 runs (spin-polarised): from 4 s (19 atoms, 325 k-points) to 8 s (76 atoms, 32 k-points, light settings) on one H100 GPU, summing to 20 s.", "r²SCAN+U search for the lowest filling of the orbitals, 4 runs (19 atoms, 3×3×3 k-mesh, spin-polarised, light settings): 19 s to 35 min each on 4 vCPUs, summing to 66 min.", "r²SCAN+U search for the lowest filling of the orbitals (19 atoms, 18 k-points, spin-polarised, light settings): 20 s on 16 vCPUs (Intel Xeon).", "r²SCAN+U relaxation, 4 runs (19 atoms): from 28 s (160 k-points, 6 steps) to 4.0 min (162 k-points, spin-polarised, 7 steps) on 4 vCPUs, summing to 7.0 min.", "r²SCAN+U relaxation, 2 runs (19 atoms, spin-polarised): 6 s (160 k-points, 10 steps) and 8 s (168 k-points, 7 steps) on one H100 GPU.", "r²SCAN+U relaxation, 10 runs (spin-polarised): from 22 s (19 atoms, 160 k-points, 6 steps) to 24 min (76 atoms, 45 k-points, 18 steps) on 16 vCPUs, summing to 56 min.", "r²SCAN+U single point (19 atoms, 54 k-points, spin-polarised): 35 s on 4 vCPUs (AMD EPYC 9R45).", "r²SCAN+U single point, 8 runs (19 atoms, spin-polarised, light settings): from 44 s (5×5×5 k-mesh) to 5.3 min (100 k-points) on 16 vCPUs (AMD EPYC), summing to 15 min.", "r²SCAN+U single point with band energies, 2 runs (19 atoms, 8×8×8 k-mesh, spin-polarised): 6 s (bands at 23 k-points) and 8 s (bands at 454 k-points) on one H100 GPU.", "Together these used 38 vCPU-hours and 48 s of an H100."]}}